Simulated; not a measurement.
{"formula": "C15H9BrN2O3S", "space_group": "P-1", "property": "relaxed structure and formation energy", "method": {"name": "r²SCAN+rVV10", "program": "dft", "known_error": "On molecular and organic crystals with hydrogen in our tests, none with a Hubbard U, it put 14 formation energies 0.1 eV per atom below their measured enthalpies, and made volumes 5% too small, on average. Its competing phases and elements may have used any of our builds. Put on one zero, their energies agreed within 0.13 meV per atom in nine of ten, but about one magnetic run in fifty ended in another state."}, "notes": ["The hull is built from a list of measured and predicted phases of these elements, in the same method. Most of those were relaxed by a learned potential and then loosely by DFT, which in a few left the potential's cell as it was.", "The formation energy leaves out zero-point energy, which matters with so much hydrogen.", "The cohesive energy is relative to free atoms, and not to free molecules.", "An organic compound can lie far above the hull and still keep, since its bonds change only over high barriers.", "The groups are judged by their atoms' distances, and leave out bonds to metals.", "A label such as C1 counts that element's sites, in the structure's order.", "The formation energy is relative to graphite, H₂ molecules, O₂ molecules, N₂ molecules, orthorhombic S₈ and solid Br₂.", "Our list of phases has no other structure of this formula, so none was compared.", "In a crystal of molecules, the gap in r²SCAN+rVV10 was typically 35 to 45% narrower than by G₀W₀ in our tests."], "caution": "Some of these results are doubtful; see the notes after them.", "structure": {"cell": {"a": 5.522, "b": 7.122, "c": 17.891, "alpha": 100.07, "beta": 91.55, "gamma": 99.61}, "sites": [["C", "2i", 0.0919, 0.0654, 0.2005], ["C", "2i", -0.0221, 0.2287, 0.9304], ["C", "2i", 0.1196, 0.206, 0.2743], ["C", "2i", 0.0474, 0.7912, 0.5929], ["C", "2i", 0.0383, 0.3184, 0.6727], ["C", "2i", 0.1007, 0.7694, 0.4578], ["C", "2i", 0.1496, 0.7678, 0.3816], ["C", "2i", 0.1923, 0.773, 0.1283], ["C", "2i", 0.0918, 0.8442, 0.676], ["C", "2i", 0.1334, 0.3141, 0.5209], ["C", "2i", 0.0749, 0.9333, 0.8597], ["C", "2i", 0.2278, 0.9162, 0.1929], ["C", "2i", 0.1124, 0.0796, 0.9239], ["C", "2i", 0.2697, 0.4025, 0.6524], ["C", "2i", 0.3192, 0.4016, 0.5771], ["H", "2i", 0.117, 0.3544, 0.2657], ["H", "2i", 0.0077, 0.3208, 0.7324], ["H", "2i", 0.0057, 0.3427, 0.9799], ["H", "2i", 0.2938, 0.2076, 0.305], ["H", "2i", 0.3282, 0.8314, 0.3653], ["H", "2i", 0.3637, 0.9123, 0.2369], ["H", "2i", 0.2459, 0.0767, 0.9689], ["H", "2i", 0.4107, 0.468, 0.6968], ["H", "2i", 0.4973, 0.4686, 0.5619], ["O", "2i", 0.3185, 0.4986, 0.0646], ["O", "2i", 0.2946, 0.929, 0.702], ["O", "2i", 0.4617, 0.6099, 0.1807], ["N", "2i", 0.1571, 0.298, 0.4441], ["N", "2i", 0.334, 0.6167, 0.124], ["S", "2i", 0.2904, 0.8636, 0.5383], ["Br", "2i", 0.2537, 0.7277, 0.8572]], "relaxed_in": "r²SCAN+rVV10", "before_relaxation": {"source": "a measured one from the Crystallography Open Database", "space_group": "P-1", "cell": {"a": 5.621, "b": 7.356, "c": 18.144, "alpha": 98.96, "beta": 97.03, "gamma": 99.33}, "sites": [["C", "2i", 0.0218, 0.075, 0.2019], ["C", "2i", 0.051, 0.1914, 0.9313], ["C", "2i", 0.0599, 0.2081, 0.2763], ["C", "2i", 0.07, 0.7936, 0.5929], ["C", "2i", 0.0844, 0.3208, 0.6702], ["C", "2i", 0.0847, 0.7677, 0.4589], ["C", "2i", 0.1127, 0.7645, 0.3837], ["C", "2i", 0.1147, 0.8017, 0.1297], ["C", "2i", 0.1337, 0.8453, 0.676], ["C", "2i", 0.1365, 0.313, 0.5204], ["C", "2i", 0.1437, 0.9159, 0.8606], ["C", "2i", 0.1522, 0.9311, 0.1955], ["C", "2i", 0.1795, 0.0481, 0.926], ["C", "2i", 0.3047, 0.4022, 0.6505], ["C", "2i", 0.3325, 0.4008, 0.5767], ["H", "2i", 0.0543, 0.3309, 0.2667], ["H", "2i", 0.0704, 0.3243, 0.7221], ["H", "2i", 0.076, 0.2833, 0.9759], ["H", "2i", 0.2154, 0.2061, 0.3031], ["H", "2i", 0.2623, 0.8191, 0.37], ["H", "2i", 0.2684, 0.9212, 0.2367], ["H", "2i", 0.2945, 0.0393, 0.9677], ["H", "2i", 0.4374, 0.4596, 0.6891], ["H", "2i", 0.482, 0.4583, 0.5637], ["O", "2i", 0.2684, 0.5636, 0.0652], ["O", "2i", 0.3363, 0.9297, 0.7029], ["O", "2i", 0.3601, 0.6204, 0.1843], ["N", "2i", 0.1396, 0.2963, 0.4437], ["N", "2i", 0.2583, 0.6509, 0.126], ["S", "2i", 0.2928, 0.8643, 0.5394], ["Br", "2i", 0.3236, 0.7195, 0.8595]]}}, "values": {"formation_energy_eV_per_atom": -0.046, "energy_above_hull_meV_per_atom": 381, "cohesive_energy_eV_per_atom": 5.19, "band_gap_eV": 2.24, "gap_is_direct": false, "least_direct_gap_eV": 2.25, "density_g_per_cm3": 1.84, "volume_Å3_per_atom": 11.0, "magnetic_order": "none", "covalent_groups_of_non_metals_per_formula_unit": {"C15H9BrN2O3S": 1}, "dimensions_of_bonding": 0, "is_polar": false, "nearest_neighbours_Å": {"C–H": 1.08, "C–O": 1.22, "O–N": 1.22, "C–N": 1.3, "C–C": 1.38, "C–S": 1.72, "C–Br": 1.89}, "neighbours": {"C1": "3 C (1 at 1.39, 1 at 1.40 and 1 at 1.50 Å)", "C2, C5, C7, C12, C13, C14 and C15": "1 H at 1.08 Å and 2 C at 1.38 to 1.40 Å (C–C–C 118 to 122°)", "C3": "2 H at 1.09 and 1.10 Å (107° apart) and 2 C at 1.50 and 1.52 Å (C–C–C 111°)", "C4": "1 N at 1.30 Å, 1 C at 1.47 Å (N–C–C 127°) and 1 S at 1.74 Å", "C6": "2 C at 1.40 and 1.42 Å (121° apart) and 1 S at 1.72 Å", "C8 and C10": "2 C at 1.39 to 1.42 Å and 1 N at 1.37 to 1.46 Å", "C9": "1 O at 1.22 Å and 2 C at 1.47 and 1.52 Å", "C11": "2 C at 1.39 and 1.40 Å (122° apart) and 1 Br at 1.89 Å", "H1, H2, H3, H4, H5, H6, H7, H8 and H9": "1 C at 1.08 to 1.10 Å", "O1 and O3": "1 N at 1.22 to 1.23 Å", "O2": "1 C at 1.22 Å", "N1": "2 C at 1.30 and 1.37 Å (110° apart)", "N2": "2 O at 1.22 and 1.23 Å (124° apart) and 1 C at 1.46 Å", "S": "2 C at 1.72 and 1.74 Å (89° apart)", "Br": "1 C at 1.89 Å"}, "lowest_mixture_of_other_formulas": [{"formula": "C", "share_of_atoms": 0.452}, {"formula": "NH4HCO3", "space_group": "Pccn", "share_of_atoms": 0.323, "formation_energy_eV_per_atom": -0.965, "structure_is_from": "the Materials Project"}, {"formula": "NH4Br", "space_group": "P-43m", "share_of_atoms": 0.194, "formation_energy_eV_per_atom": -0.6, "structure_is_from": "the Materials Project"}, {"formula": "S", "share_of_atoms": 0.032}], "energy_above_that_mixture_meV_per_atom": 381}, "measured": ["Measured at 295 K: a = 5.621 Å, b = 7.356 Å, c = 18.144 Å, α = 98.96°, β = 97.03° and γ = 99.33° (Acta Crystallographica C, 1997; COD 2006228). The relaxed volume is 5.7% smaller. In the measured cell, the relaxed fractional coordinates put the farthest atom 0.64 Å from its measured place. One N atom's 2 nearest O in the measured crystal lie at a mean of 1.20 Å, and in the relaxed one the same atoms lie at a mean of 1.23 Å. Either the calculation or the measurement may be at fault, since published coordinates are often much less sure than the cell."], "notes_on_the_results": {"notes": ["DFT reaches this structure both by itself and after a learned potential has taken the relaxation's first steps. No distortion of lower symmetry was looked for, except any that an order of spins or orbitals brings, so the crystal may be unstable against one.", "The crystal's relaxation moved far from the starting structure.", "Its volume ends 6% smaller than in the measured structure from which it began. The calculation leaves out thermal and zero-point expansion.", "The strongest bonds, judged by their lengths, form separate C₁₅H₉O₃N₂SBr groups, and the shortest contact between those is H–O at 2.19 Å. Between atoms other than H it is O–Br at 3.08 Å.", "No moments survive from a start with parallel spins.", "The band gap is indirect, from a point near k = (0.5, −0.23, 0.5) to a point near k = (0.38, 0.22, −0.25). At their nearest, the two edges' k-points lie 0.17 Å⁻¹ apart. The least direct gap lies at a point near k = (0.43, 0.25, −0.19). Here k is in the reciprocal axes of the conventional cell."]}, "run_times": {"relaxation_and_ground_state": ["The learned potential PET-MAD, first guess at the structure, which DFT may not use (62 atoms): 37 s on 4 vCPUs (Intel Xeon).", "r²SCAN+rVV10 single point, 2 runs (62 atoms, 12 k-points, spin-polarised): 18 to 26 s each on 16 vCPUs (Intel Xeon).", "r²SCAN+rVV10 relaxation, 5 runs (62 atoms): from 9 s (16 k-points, 2 steps) to 2.1 min (16 k-points, 18 steps) on 16 vCPUs, summing to 5.0 min.", "r²SCAN+rVV10 single point with band energies, 3 runs (62 atoms, 16 k-points): from 11 s (bands at 15 k-points) to 17 s (bands at 60 k-points) on 16 vCPUs (AMD EPYC), summing to 41 s.", "Together these used 1.8 vCPU-hours."]}}